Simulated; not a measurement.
{"material": "amorphous C₆₉Si₁₆N₁₅ at 3.260 g/cm³", "family": "covalent amorphous films", "design": {"base": "C", "second": "Si", "second_percent": 16, "third": "N", "third_percent": 15, "fourth": null, "fourth_percent": 0, "packing": 102}, "nominal_atomic_percent": {"C": 69.0, "N": 15.0, "Si": 16.0}, "method": "One cell of this glass, which learned potentials quenched from the melt and DFT then relaxed. One cell's values scatter about the glass's. Springs hindered gas molecules from forming while it was hot, and where there is Si they also hinder any O from bonding to C or H. The density is an input. So fast a quench leaves far more dangling bonds than a real film has, and the composition may really crystallise or unmix. VASP then calculated the cells in r²SCAN+rVV10 at one k-point, without spin. A cell counts as relaxed if no force is over 0.15 eV/Å. A learned potential proposes how the ions follow a strain or a field, and directions in which it slides are pinned. That can leave one cell's modulus a fifth too high. The moduli are Voigt's averages, an upper bound. Neighbours are counted within 0.4 Å of the sum of their covalent radii but not across four-membered rings, and their means are over the atoms other than hydrogen. The mean bond length averages each kind of bond's median, and leaves out bonds to hydrogen. The formation energy is from the elements' crystals and molecules, whose runs had their own cutoff and k-meshes, with no correction. The electrons' responses are plain r²SCAN's. The spectrum is of independent electrons on a finer mesh, with the empty bands raised by HSE06's shift. The index is at 633 nm, from ε∞ in a finite field, with that spectrum's dispersion. A defect's absorption can pull a cell's index below √ε∞.", "check_against_measurements": {"summary": "Against measurements on deposited films, at their measured densities, this method's mean error, and its root-mean-square error in a change, were: Young's modulus 15% high and 31% (9 cases, and 4 with no value); index 31% high and 76% (10 cases, and 7 with no value); dielectric constant κ 4% low and 23% (13 cases, and 1 with no value). Over amorphous materials of all sorts, they were 1% high and 2% for 50 bond lengths, and 1% high and 13% for 53 coordination numbers. The index did no better than predicting no change. No formation energy or thermal conductivity was compared.", "properties": {"Young's modulus": {"bar": "missed, with an error in a change of 31%, against a bar of 22% and 143% for predicting no change", "least_change_taken_as_resolved": "37%"}, "dielectric constant κ": {"bar": "missed, with an error in a change of 23%, against a bar of 15% and 40% for predicting no change", "least_change_taken_as_resolved": "27%"}, "mean bond length": {"bar": "missed, with an error in a change of 2.7% among films, against a bar of 2% and 22% for predicting no change", "least_change_taken_as_resolved": "4%"}, "mean coordination number": {"bar": "missed, with an error in a change of 13% (15% among films), against a bar of 10% and 69% for predicting no change", "least_change_taken_as_resolved": "17%"}}, "failed": {"refractive index": "an error in a change of 76%, against a bar of 3.5% and 18% for predicting no change"}}, "caution": "Some of these results are doubtful; see the notes after them.", "atoms_in_the_cell": {"C": 71, "N": 16, "Si": 16}, "density_g_per_cm3": 3.26, "youngs_modulus_gpa": 523.552, "mean_coordination": 3.65, "mean_bond_length_angstrom": 1.613, "formation_energy_ev_per_atom": 0.237, "pressure_gpa": 13.781, "bulk_modulus_gpa": 319.7, "shear_modulus_gpa": 213.336, "hse06_gap_between_levels_at_gamma_ev": 0.37, "failures": ["It gave no response to a field. Its gap in r²SCAN is under 0.25 eV, which is too narrow for a finite field."], "structure_from_the_learned_potential": {"cubic_cell_side_angstrom": 9.195, "positions_angstrom": {"C": [[2.393, 4.581, 0.571], [0.907, 5.822, 8.319], [8.271, 9.083, 5.953], [6.304, 6.052, 7.138], [1.522, 0.332, 7.384], [3.766, 8.906, 8.428], [0.462, 6.945, 5.179], [9.162, 4.012, 8.727], [2.364, 5.444, 4.238], [3.537, 1.367, 6.431], [5.096, 7.038, 5.322], [8.64, 1.197, 6.447], [2.375, 3.26, 7.854], [2.917, 0.797, 7.738], [3.78, 3.771, 7.46], [1.841, 4.886, 1.803], [2.624, 4.707, 2.961], [3.738, 5.145, 0.172], [6.386, 5.502, 3.369], [4.468, 0.393, 5.71], [7.985, 4.148, 4.706], [8.073, 6.417, 0.374], [0.643, 3.482, 5.889], [5.892, 7.291, 8.124], [8.674, 5.185, 2.593], [2.363, 2.038, 5.636], [2.711, 4.688, 5.556], [4.678, 4.057, 8.72], [4.459, 6.674, 4.088], [2.838, 7.59, 5.519], [0.462, 5.273, 1.652], [6.809, 8.871, 5.886], [8.399, 3.585, 6.178], [8.66, 6.677, 6.318], [3.655, 3.682, 2.835], [3.026, 6.824, 4.261], [4.197, 8.052, 6.068], [8.716, 8.058, 7.017], [1.476, 2.598, 6.725], [7.265, 5.448, 2.3], [3.202, 3.244, 5.237], [3.832, 2.893, 3.943], [9.119, 4.781, 3.92], [5.093, 6.018, 3.088], [6.187, 3.97, 8.429], [0.885, 5.601, 4.669], [0.73, 1.352, 7.027], [7.782, 2.243, 6.274], [1.059, 8.135, 7.221], [7.232, 6.367, 5.887], [5.916, 0.7, 5.97], [1.141, 4.841, 5.952], [5.741, 4.458, 5.521], [9.18, 5.486, 0.273], [5.544, 3.143, 5.907], [6.939, 4.877, 7.788], [6.424, 2.038, 6.02], [6.936, 6.12, 1.064], [8.369, 4.487, 7.43], [6.551, 7.543, 5.213], [1.566, 7.647, 5.909], [6.845, 5.074, 4.792], [3.682, 5.138, 6.647], [2.689, 1.997, 8.808], [5.065, 5.598, 6.177], [1.527, 4.311, 8.599], [4.422, 7.777, 7.604], [5.769, 6.993, 0.557], [0.165, 5.558, 7.044], [1.667, 7.093, 8.234], [4.175, 2.838, 6.369]], "N": [[5.823, 0.933, 3.316], [3.86, 1.781, 0.57], [1.07, 2.276, 2.336], [1.203, 0.225, 0.726], [7.945, 2.874, 3.915], [8.299, 7.81, 0.391], [8.804, 2.736, 0.067], [6.598, 0.871, 8.763], [7.91, 0.635, 2.187], [0.791, 8.512, 3.012], [6.241, 2.806, 1.516], [2.921, 7.278, 1.517], [7.21, 7.763, 3.842], [1.476, 1.51, 4.649], [3.209, 0.231, 3.043], [5.606, 8.321, 1.307]], "Si": [[7.026, 2.023, 2.811], [6.552, 8.792, 2.635], [5.014, 0.479, 0.268], [7.062, 2.489, 0.006], [0.525, 2.92, 3.978], [7.363, 8.519, 8.27], [4.559, 3.18, 1.213], [8.817, 8.267, 4.306], [2.506, 7.907, 2.969], [1.081, 1.938, 0.664], [1.719, 0.968, 3.126], [3.313, 6.342, 7.919], [2.356, 8.238, 0.249], [4.334, 1.097, 3.958], [4.331, 6.295, 1.414], [9.053, 8.816, 1.516]]}}, "structure_relaxed_by_dft": {"cubic_cell_side_angstrom": 9.195, "positions_angstrom": {"C": [[2.398, 4.563, 0.572], [0.917, 5.823, 8.323], [8.272, 9.089, 5.973], [6.304, 6.045, 7.135], [1.521, 0.338, 7.383], [3.762, 8.908, 8.409], [0.465, 6.937, 5.172], [9.155, 4.017, 8.731], [2.361, 5.44, 4.249], [3.538, 1.375, 6.426], [5.099, 7.039, 5.321], [8.639, 1.202, 6.46], [2.38, 3.259, 7.854], [2.912, 0.797, 7.735], [3.781, 3.77, 7.463], [1.841, 4.887, 1.812], [2.612, 4.696, 2.971], [3.737, 5.138, 0.165], [6.394, 5.477, 3.364], [4.477, 0.391, 5.72], [7.984, 4.144, 4.716], [8.096, 6.447, 0.424], [0.635, 3.48, 5.895], [5.882, 7.282, 8.118], [8.681, 5.16, 2.589], [2.359, 2.046, 5.647], [2.697, 4.691, 5.566], [4.675, 4.05, 8.719], [4.464, 6.667, 4.08], [2.839, 7.598, 5.504], [0.477, 5.282, 1.657], [6.808, 8.863, 5.889], [8.394, 3.587, 6.174], [8.664, 6.675, 6.308], [3.652, 3.679, 2.849], [3.03, 6.811, 4.253], [4.198, 8.055, 6.058], [8.726, 8.044, 7.016], [1.476, 2.603, 6.731], [7.262, 5.404, 2.291], [3.203, 3.247, 5.253], [3.844, 2.914, 3.959], [9.128, 4.767, 3.907], [5.085, 5.981, 3.095], [6.179, 3.963, 8.416], [0.89, 5.598, 4.661], [0.726, 1.36, 7.033], [7.786, 2.248, 6.268], [1.065, 8.132, 7.221], [7.235, 6.362, 5.883], [5.915, 0.692, 5.976], [1.138, 4.841, 5.956], [5.728, 4.456, 5.482], [9.179, 5.488, 0.276], [5.549, 3.14, 5.896], [6.941, 4.869, 7.795], [6.429, 2.04, 6.01], [6.96, 6.156, 1.096], [8.374, 4.483, 7.431], [6.549, 7.536, 5.218], [1.568, 7.653, 5.901], [6.854, 5.082, 4.788], [3.679, 5.129, 6.646], [2.679, 1.998, 8.791], [5.065, 5.592, 6.17], [1.521, 4.31, 8.599], [4.415, 7.78, 7.599], [5.782, 7.005, 0.59], [0.175, 5.55, 7.043], [1.661, 7.105, 8.237], [4.182, 2.834, 6.377]], "N": [[5.827, 0.947, 3.317], [3.842, 1.776, 0.565], [1.057, 2.264, 2.339], [1.222, 0.229, 0.734], [7.933, 2.866, 3.92], [8.302, 7.846, 0.392], [8.779, 2.743, 0.087], [6.59, 0.869, 8.743], [7.913, 0.648, 2.183], [0.798, 8.516, 3.013], [6.226, 2.806, 1.511], [2.95, 7.292, 1.512], [7.215, 7.779, 3.844], [1.468, 1.518, 4.65], [3.215, 0.229, 3.05], [5.603, 8.354, 1.304]], "Si": [[7.026, 2.036, 2.799], [6.555, 8.803, 2.632], [5.004, 0.486, 0.259], [7.044, 2.491, 9.194], [0.518, 2.912, 3.972], [7.342, 8.514, 8.261], [4.543, 3.174, 1.211], [8.822, 8.279, 4.309], [2.505, 7.899, 2.967], [1.068, 1.951, 0.663], [1.725, 0.968, 3.132], [3.309, 6.344, 7.914], [2.369, 8.245, 0.25], [4.336, 1.101, 3.963], [4.328, 6.27, 1.42], [9.064, 8.833, 1.515]]}}, "notes_on_the_results": {"known_limit": "A later test found that the cells of amorphous C₆₉Si₁₆N₁₅ at 3.260 g/cm³ (a packing of 102) have partly unmixed. On average, C is 90% of the atoms in a cell's richer half and 43% in the other, where a random mix would give about 77% and 61%. The means over the cells may therefore depend on their size, and needn't be a uniform film's. "}, "run_times": ["melt and quenches on learned NEPs in LAMMPS, and an anneal on PET-MAD-S 1.6, 6 runs (97 to 103 atoms): 6,435 to 7,339 s each on 4 vCPUs (AMD EPYC).", "r²SCAN+rVV10 relaxation in VASP, 4 runs (97 to 103 atoms): 288 to 493 s each on 16 vCPUs (AMD EPYC, Intel Xeon).", "r²SCAN response to a field in VASP (97 atoms): 1,256 s on 16 vCPUs (AMD EPYC).", "r²SCAN+rVV10 force constants in VASP (97 atoms): 952 s on 16 vCPUs (AMD EPYC).", "r²SCAN+rVV10 elastic constants in VASP, 4 runs (97 to 103 atoms): 409 to 2,700 s each on 16 vCPUs (AMD EPYC).", "HSE06 levels in VASP, 2 runs (97 to 103 atoms): 87 to 103 s each on 16 vCPUs (AMD EPYC).", "r²SCAN optical spectrum in VASP, 2 runs (97 to 103 atoms): 253 to 479 s each on 16 vCPUs (AMD EPYC).", "r²SCAN response to a field in VASP, with no result: 48 s on 16 vCPUs (AMD EPYC)."]}